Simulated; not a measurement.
{"formula": "Mg2Be3(PO4)3(OH)·6H2O", "space_group": "P6_3", "property": "elastic stiffness", "method": {"name": "r²SCAN, from the stresses under strains of about 1% with the atoms relaxed, at 0 K", "program": "dft", "known_error": "In our tests of r²SCAN on semiconductors and insulators without moments, the bulk modulus was typically 6% from the measured one (167 crystals), and the shear modulus 4%, mostly too high (57)."}, "notes": ["The constants are the independent ones, in Voigt's notation, with x along a and y in the plane of a and b.", "The first three moduli are a polycrystal's, as Hill's means of Reuss's and Voigt's bounds, and they give the sound speeds and the Debye temperature. The hydrostatic bulk modulus is a single crystal's, in the limit of zero pressure. The minimum conductivity is Cahill's estimate of what vibrations alone would carry in the same solid fully disordered, at high temperature, and isn't the crystal's.", "An elastically stable crystal can still have unstable vibrations.", "The remaining notes are on the crystal's structure and ground state.", "The gap in r²SCAN is typically 20 to 30% too narrow, by our tests."], "values": {"bulk_modulus_GPa": 60.9, "shear_modulus_GPa": 39.2, "young_modulus_GPa": 96.9, "poisson_ratio": 0.23, "elastically_stable": true, "elastic_constants_GPa": {"C11": 121, "C12": 42.8, "C13": 22.9, "C33": 129, "C44": 33.2}, "density_g_per_cm3": 2.34, "hydrostatic_bulk_modulus_GPa": 60.9, "bulk_modulus_bounds_GPa": [60.9, 60.9], "shear_modulus_bounds_GPa": [38.5, 39.9], "universal_anisotropy_index": 0.17, "bulk_over_shear_modulus": 1.55, "young_moduli_along_x_y_z_GPa": [104, 104, 123], "linear_compressibilities_along_x_y_z_per_TPa": [5.29, 5.29, 5.86], "longitudinal_sound_speed_km_per_s": 6.95, "transverse_sound_speed_km_per_s": 4.09, "mean_sound_speed_km_per_s": 4.54, "debye_temperature_K": 659, "minimum_lattice_thermal_conductivity_W_per_m_K": 2.0}, "structure": {"cell": {"a": 9.918, "c": 8.091}, "sites": [["Mg", "2b", "1/3", "2/3", 0.0008], ["Mg", "2b", "1/3", "2/3", 0.3543], ["Be", "6c", 0.0783, 0.1949, 0.8261], ["H", "2a", 0, 0, 0.5], ["H", "6c", 0.0708, 0.4647, 0.8861], ["H", "6c", 0.0789, 0.6233, 0.8307], ["H", "6c", 0.1182, 0.3973, 0.5125], ["H", "6c", 0.1603, 0.5366, 0.6291], ["P", "6c", 0.1255, 0.3146, 0.1494], ["O", "2a", 0, 0, 0.3802], ["O", "6c", 0.0044, 0.7395, 0.7815], ["O", "6c", 0.0115, 0.7997, 0.1653], ["O", "6c", 0.0559, 0.2896, 0.9741], ["O", "6c", 0.1401, 0.5703, 0.8447], ["O", "6c", 0.1642, 0.5097, 0.5135], ["O", "6c", 0.242, 0.4873, 0.1741]], "relaxed_in": "r²SCAN", "starting_structure": "a calculated one from the Materials Project"}, "ground_state": {"method": "r²SCAN", "program": "dft", "energy_above_hull_meV_per_atom": 0, "magnetic_order": "none"}, "run_times": {"this_property": ["r²SCAN relaxation in a fixed cell for the elastic constants, 5 runs (80 atoms, 36 k-points): from 27 s to 85 s (both of those: 6 steps) on 16 vCPUs, summing to 4.8 min."]}}